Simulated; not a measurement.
{"formula": "YSc3(BO3)4", "space_group": "R32", "property": "phonon spectrum", "method": {"name": "harmonic phonons by finite displacements in r²SCAN", "program": "Our DFT code for the forces and phonopy 4.13 for the dynamical matrices, with our own scripts for the force constants, their interpolation and the sums", "known_error": "In our tests of r²SCAN, 11 of 136 crystals with a measured structure had an imaginary mode, and in 7 crystals whose lowest mode was at 20i to 73i cm⁻¹, VASP's lay within 9 cm⁻¹ of it. Those tests had phonopy's usual interpolation, and not this one, which hasn't been tested against measurement. It's least sure for the softest sound waves, which it can make too stiff or too soft, above all in layers, chains or molecules."}, "notes": ["The force constants are from frozen waves at 4 distinct wavevectors, on a superlattice that is at least 12 Å across.", "The LO–TO splitting is from Born charges and ε∞ found by perturbation theory in our DFT code with r²SCAN.", "The optical frequencies at Γ are without the shift of the longitudinal modes.", "The zone's boundary is listed only where a wave doubles the cell.", "A negative frequency is an imaginary one.", "Wavevectors q are in the reciprocal axes of the conventional cell. After ≡ comes the shortest equivalent one.", "The remaining notes are on the crystal's structure and ground state.", "The gap in r²SCAN is typically 20 to 30% too narrow, by our tests."], "caution": "Some of these results are doubtful; see the notes after them.", "values": {"has_imaginary_modes": true, "most_imaginary_frequency_cm-1": -42, "most_imaginary_at": "q = (0, 1/2, 1) ≡ (1/2, 1/2, 0)", "highest_frequency_cm-1": 1420, "optical_frequencies_at_gamma_cm-1": [64, 93, 93, 149, 149, 159, 167, 176, 184, 184, 209, 226, 226, 233, 249, 249, 268, 277, 277, 299, 299, 320, 335, 335, 354, 385, 393, 393, 396, 396, 439, 439, 460, 580, 580, 625, 632, 639, 639, 668, 668, 698, 734, 735, 735, 964, 966, 966, 996, 1243, 1243, 1258, 1264, 1264, 1274, 1288, 1288], "highest_longitudinal_frequency_at_gamma_cm-1": 1420, "frequencies_at_zone_boundary_cm-1": {"q = (0, 1/2, 1) ≡ (1/2, 1/2, 0)": [-42, 64, 111, 132, 145, 155, 161, 175, 184, 195, 201, 207, 213, 234, 236, 247, 249, 259, 270, 272, 298, 315, 315, 322, 332, 352, 353, 370, 378, 379, 386, 388, 403, 410, 441, 474, 585, 586, 597, 623, 635, 644, 656, 664, 703, 728, 744, 749, 966, 970, 972, 997, 1242, 1242, 1247, 1254, 1273, 1298, 1313, 1419], "q = (1/2, 0, 1/2)": [62, 74, 109, 113, 122, 143, 143, 155, 171, 186, 196, 204, 218, 222, 223, 232, 240, 250, 258, 263, 279, 295, 301, 318, 324, 342, 350, 377, 379, 386, 387, 393, 403, 446, 450, 461, 577, 592, 608, 631, 638, 641, 660, 668, 723, 731, 739, 749, 964, 967, 970, 996, 1249, 1250, 1258, 1266, 1269, 1277, 1313, 1355], "q = (0, 0, 3/2) ≡ (0, 1, 1/2)": [101, 101, 112, 132, 132, 148, 155, 155, 201, 201, 206, 222, 222, 231, 248, 248, 260, 274, 274, 287, 287, 310, 321, 341, 354, 354, 357, 363, 376, 376, 393, 393, 407, 450, 450, 466, 580, 580, 586, 624, 624, 639, 651, 651, 717, 717, 733, 750, 964, 974, 974, 1000, 1238, 1239, 1239, 1250, 1250, 1324, 1380, 1380]}, "dispersion_cm-1": {"(ζ, 0, 0)": {"ζ = 0": [0, 0, 0, 64, 93, 101, 149, 149, 159, 167, 176, 184, 185, 209, 226, 232, 233, 249, 263, 268, 277, 277, 299, 305, 320, 335, 346, 354, 385, 393, 393, 396, 435, 439, 460, 519, 580, 580, 625, 632, 639, 639, 668, 675, 698, 734, 735, 735, 964, 966, 966, 996, 1243, 1258, 1264, 1264, 1274, 1281, 1288, 1420], "ζ = 3/4*": [-49, 96, 110, 129, 141, 147, 162, 174, 184, 197, 205, 216, 225, 235, 238, 243, 251, 261, 266, 276, 281, 303, 316, 319, 335, 339, 357, 367, 369, 383, 386, 394, 400, 424, 451, 479, 574, 587, 594, 623, 637, 646, 656, 666, 703, 729, 734, 759, 964, 969, 973, 997, 1239, 1242, 1248, 1254, 1261, 1313, 1319, 1410], "ζ = 1*": [-61, 112, 116, 132, 146, 148, 154, 180, 186, 203, 203, 219, 225, 233, 239, 247, 248, 266, 278, 282, 291, 302, 310, 321, 333, 339, 367, 368, 373, 378, 380, 397, 401, 405, 466, 472, 568, 587, 589, 621, 637, 648, 656, 663, 704, 730, 732, 765, 964, 971, 973, 997, 1238, 1239, 1248, 1255, 1256, 1318, 1326, 1405], "ζ = 3/2": [-42, 64, 111, 132, 145, 155, 161, 175, 184, 195, 201, 207, 213, 234, 236, 247, 249, 259, 270, 272, 298, 315, 315, 322, 332, 352, 353, 370, 378, 379, 386, 388, 403, 410, 441, 474, 585, 586, 597, 623, 635, 644, 656, 664, 703, 728, 744, 749, 966, 970, 972, 997, 1242, 1242, 1247, 1254, 1273, 1298, 1313, 1419]}, "(ζ, ζ, 0)": {"ζ = 0": [0, 0, 0, 64, 93, 101, 149, 149, 159, 167, 176, 184, 185, 209, 226, 232, 233, 249, 263, 268, 277, 277, 299, 305, 320, 335, 346, 354, 385, 393, 393, 396, 435, 439, 460, 519, 580, 580, 625, 632, 639, 639, 668, 675, 698, 734, 735, 735, 964, 966, 966, 996, 1243, 1258, 1264, 1264, 1274, 1281, 1288, 1420], "ζ = 1/3*": [-22, 68, 94, 122, 131, 147, 168, 177, 182, 190, 196, 205, 211, 213, 237, 238, 250, 259, 267, 269, 291, 294, 309, 312, 328, 346, 356, 358, 369, 382, 390, 396, 409, 438, 444, 481, 584, 586, 604, 628, 635, 642, 658, 667, 701, 729, 742, 746, 965, 966, 973, 997, 1242, 1246, 1251, 1256, 1274, 1298, 1306, 1418], "ζ = 1/2": [-42, 64, 111, 132, 145, 155, 161, 175, 184, 195, 201, 207, 213, 234, 236, 247, 249, 259, 270, 272, 298, 315, 315, 322, 332, 352, 353, 370, 378, 379, 386, 388, 403, 410, 441, 474, 585, 586, 597, 623, 635, 644, 656, 664, 703, 728, 744, 749, 966, 970, 972, 997, 1242, 1242, 1247, 1254, 1273, 1298, 1313, 1419]}, "(0, 0, ζ)": {"ζ = 0": [0, 0, 0, 71, 93, 93, 149, 149, 164, 172, 176, 184, 184, 213, 226, 226, 233, 249, 249, 277, 277, 299, 299, 302, 320, 335, 335, 367, 393, 393, 396, 396, 439, 439, 460, 486, 580, 580, 625, 632, 639, 639, 668, 668, 729, 735, 735, 797, 964, 966, 966, 996, 1243, 1243, 1259, 1264, 1264, 1274, 1288, 1288], "ζ = 3/4*": [-8, 99, 107, 125, 132, 147, 160, 174, 193, 195, 204, 208, 218, 221, 235, 239, 249, 249, 270, 275, 279, 289, 291, 312, 336, 342, 358, 365, 376, 379, 380, 390, 404, 418, 467, 473, 568, 588, 596, 625, 641, 650, 661, 670, 708, 729, 735, 777, 964, 969, 971, 996, 1236, 1242, 1256, 1258, 1260, 1300, 1302, 1385], "ζ = 1*": [-61, 112, 116, 132, 146, 148, 154, 180, 186, 203, 203, 219, 225, 233, 239, 247, 248, 266, 278, 282, 291, 302, 310, 321, 333, 339, 367, 368, 373, 378, 380, 397, 401, 405, 466, 472, 568, 587, 589, 621, 637, 648, 656, 663, 704, 730, 732, 765, 964, 971, 973, 997, 1238, 1239, 1248, 1255, 1256, 1318, 1326, 1405], "ζ = 3/2": [101, 101, 112, 132, 132, 148, 155, 155, 201, 201, 206, 222, 222, 231, 248, 248, 260, 274, 274, 287, 287, 310, 321, 341, 354, 354, 357, 363, 376, 376, 393, 393, 407, 450, 450, 466, 580, 580, 586, 624, 624, 639, 651, 651, 717, 717, 733, 750, 964, 974, 974, 1000, 1238, 1239, 1239, 1250, 1250, 1324, 1380, 1380]}}, "density_of_states": {"bin_width_cm-1": 100, "percent_of_modes": [4, 14, 19, 17, 7, 4, 9, 7, 0, 7, 0, 0, 10, 3, 1], "percent_imaginary": 0.3}, "mean_frequency_cm-1": null, "zero_point_energy_meV_per_atom": null, "vibrational_entropy_J_per_K_mol_atoms": null, "isochoric_heat_capacity_J_per_K_mol_atoms": null}, "structure": {"cell": {"a": 9.745, "c": 7.873}, "sites": [["Y", "3a", 0, 0, 0], ["Sc", "9d", 0.5451, 0, 0], ["B", "3b", 0, 0, 0.5], ["B", "9e", 0.4544, 0, 0.5], ["O", "9e", 0.5948, 0, 0.5], ["O", "9e", 0.8593, 0, 0.5], ["O", "18f", 0.0166, 0.2054, 0.1755]], "relaxed_in": "r²SCAN", "starting_structure": "a calculated one from the Alexandria database"}, "ground_state": {"method": "r²SCAN", "program": "our DFT code", "energy_above_hull_meV_per_atom": 18, "magnetic_order": "none"}, "notes_on_the_results": {"notes": ["For the interpolation, each force constant, apart from the dipoles' part, which is summed by Ewald's method, is shared among its pair's periodic images, with weights that fall as the seventh power of their distance, and the shares are then adjusted to meet Born and Huang's conditions of rotational invariance and zero stress. That leaves the modes at the superlattice's own wavevectors as they were calculated.", "There are imaginary modes at 1 of the 4 wavevectors that were calculated. The lowest calculated mode is 42i cm⁻¹ at q = (0, 1/2, 1) ≡ (1/2, 1/2, 0). It has 81% of its kinetic energy on O and 13% on Sc. O moves furthest. So the crystal would distort at 0 K, unless zero-point motion prevents it. Heat can make such a structure stable, which harmonic phonons can't show. The interpolation between the waves goes down to 61i cm⁻¹, which may be its own error.", "The sums over the modes don't count as values, since they need every mode to be real. With every imaginary mode, which is 0.3% of all, taken as a real one of the same size, the sums over the zone give a mean frequency of 528 cm⁻¹, a zero-point energy of 98.2 meV per atom, and at 298 K an entropy of 15.1 and a heat capacity of 15.8 J/(K·mol of atoms). The lowest gap in the spectrum runs from 519 to 568 cm⁻¹.", "The dispersion's lines are in the reciprocal axes of the conventional cell, and run from Γ up to the wave that doubles the primitive cell. A point with * is interpolated, which is least sure for the lowest branches, and can make a real mode imaginary, or an imaginary one real. At ζ = 0 the longitudinal modes have their shift for that direction. A mode with * that lies below the lowest calculated one may be the interpolation's own error. Here the interpolation may well make the lowest modes too soft."]}, "run_times": {"this_property": ["Our DFT code, r²SCAN single point, 27 runs (20 atoms, 4×4×4 k-mesh): 22 to 43 s each on 4 vCPUs (Intel Xeon), summing to 16 min.", "Our DFT code, r²SCAN single point, 75 runs (40 atoms, 32 k-points): 11 to 33 s each on 16 vCPUs, summing to 25 min.", "Our DFT code, r²SCAN DFPT permittivity and Born charges with their ground state (20 atoms, 54 k-points, further k-points of its own for the field's response): 11 s on 16 vCPUs (Intel Xeon).", "phonopy, phonon spectrum and thermal properties from given force constants (20 atoms): 4 s on 4 vCPUs (AMD EPYC).", "phonopy, phonon spectrum and thermal properties from given force constants (20 atoms): 27 s on 1 vCPU (Intel Xeon).", "phonopy, phonon density of states from given force constants (20 atoms): 6 s on 1 vCPU (Intel Xeon).", "phonopy, phonon dispersion from given force constants (20 atoms): 1 s on 1 vCPU (Intel Xeon).", "Together these used 7.7 vCPU-hours."]}}